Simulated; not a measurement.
{"formula": "CsSCN", "space_group": "Pnma", "property": "point defect", "of": {"defect": "As on S's site"}, "method": {"name": "r²SCAN+rVV10 supercell at one k-point, searched from several starting structures in PBEsol, corrected for its size, and set against HSE06's band edges", "program": "VASP 6.6.1, with our DFT code for the band edges and the permittivity, and pydefect 0.10.1 for the correction", "known_error": "Twenty-four acceptors' levels were 0.26 eV from measured ones on average, and mostly too deep; formation energies were 0.5 eV off for Schottky and Frenkel pairs, nearly all in halides, and a like calculation of neutral oxygen vacancies was 0.8 eV off."}, "notes": ["Charges from +1 to −1 were calculated, in a supercell of 48 atoms whose images lie 10.0 Å apart. There, at one mean-value k-point, away from Γ, VASP relaxed eight defect structures with PBEsol, and then, with r²SCAN+rVV10, the best at each charge that the defect held. A relaxation stops, often at its first step in the second functional, once it is predicted to gain under 4 meV more in the first or 8 meV in the second, and that gain is counted. One that runs out of steps may have up to 50 meV left. The size correction (after Kumagai and Oba) uses a static permittivity of 4.4 to 5.7 by axis.", "Only the nearest neighbours are listed, so longer bonds may be left out.", "The remaining notes are on the crystal's structure and ground state.", "The gap in r²SCAN+rVV10 is typically 20 to 30% too narrow, by our tests."], "caution": "Some of these results are doubtful; see the notes after them.", "structure": {"cell": {"a": 7.885, "b": 6.186, "c": 8.346}, "sites": [["Cs", "4c", 0.1768, 0.25, 0.1094], ["C", "4c", 0.1697, 0.25, 0.5605], ["N", "4c", 0.2845, 0.25, 0.4698], ["S", "4c", 0.0153, 0.25, 0.6906]], "relaxed_in": "r²SCAN+rVV10", "starting_structure": "a calculated one from the Materials Project"}, "values": {"stable_charges": null, "transition_levels": null, "formation_energy_with_fermi_level_at_valence_band_top_eV": null, "formation_energy_with_fermi_level_in_mid_gap_eV": null}, "ground_state": {"method": "r²SCAN+rVV10", "program": "our DFT code", "energy_above_hull_meV_per_atom": 9, "magnetic_order": "none"}, "notes_on_the_results": {"notes": ["The band edges are HSE06's, by our DFT code, 5.4 eV apart. Aligned by the mean electrostatic potential, HSE06's valence-band top lies 0.42 eV below r²SCAN+rVV10's, and its conduction-band bottom 0.37 eV above r²SCAN+rVV10's, whose gap is 4.67 eV with the supercell's settings. Unless it is said below, a deep level stays put while those edges move, so its depth changes by that edge's shift.", "The defect's levels aren't settled, since at a charge of +1 the whole cell rearranged. Started from the same rearrangement, the perfect supercell gains nothing that matters in PBEsol, so the rearrangement is the defect's own, and reaches too far for this cell.", "The study goes on without counting those runs of the defect, so none of the numbers below is settled. That leaves no calculated state at a charge of +1, though one there may be stable. It may lie far lower, so any formation energy below may be far too high, and any charge beyond those that were calculated is a guess. As the Fermi level rises through the gap, the defect's charge goes from 0 to −1. (0/−1) lies 2.76 eV above the valence-band top and 2.69 eV below the conduction-band bottom. A missing state could only deepen the acceptor level.", "At a charge of −1, it has 1 C at 1.79 Å, where S had 1 C at 1.63 Å. At a charge of 0, with one unpaired electron and 61% of the atoms' spin on one As, it has 1 C at 1.84 Å, where S had 1 C at 1.63 Å.", "Formation energy, not settled: 2.93 eV with the Fermi level in mid-gap (2.93 eV at the valence-band top and 0.25 eV at the conduction-band bottom), with chemical potentials, counted from the elements at 0 K, of −1.26 eV for As and −0.67 eV for S, in equilibrium with elemental C, solid Cs₂S₂ (structure by analogy), solid Cs₃AsS₄ from Alexandria and solid CsC₂N₃ from our own calculations. By these energies the crystal can't form from N₂ at 1000 K and 1 bar (−1.03 eV for N), so the growth that needs the least of that gas is taken, whether or not it is the best.", "At a charge of −1 the defect can capture a hole from the valence-band top, which frees 2.76 eV. Its luminescence isn't settled, since its levels aren't, so these numbers are only for information. The atoms then move, by 4.1 amu^½ Å in mass-weighted distance, and give 0.48 eV to phonons, so the emission peaks at 2.29 eV. Of that relaxation, 0.28 eV is the correction for the cell's size, mostly for the ions' polarisation beyond it. The motion and its forces are only those within the cell. By the forces that set off that motion, the phonons' mean energy is 77 meV, and so the Huang–Rhys factor is 6.2. That makes the band 0.45 eV wide at half its height in the cold, and 0.47 eV at 300 K. The two states' parabolas cross 2.7 eV up, which is the classical barrier to capture without light. Any error in HSE06's gap passes into these energies.", "At a charge of +1 at least one starting structure didn't settle, or rearranged the whole cell, and is left out.", "These further numbers aren't settled. A state at a charge of +1 isn't counted, since the whole cell rearranged. If it is counted, then by r²SCAN+rVV10's own states, at +1, 0 and −1, (+1/0) lies 0.89 eV above the valence-band top."]}, "run_times": {"this_property": ["Our DFT code, r²SCAN single point, 2 runs (16 atoms): 10 s (24 k-points) and 18 s (96 k-points) on 4 vCPUs (AMD EPYC).", "Our DFT code, r²SCAN single point with band energies (16 atoms, 24 k-points, bands at 36 k-points): 7 s on 16 vCPUs (AMD EPYC).", "Our DFT code, r²SCAN single point with band energies, 2 runs (16 atoms, 24 k-points): 9 s (bands at 7 k-points) and 11 s (bands at 12 k-points) on 4 vCPUs (AMD EPYC).", "Our DFT code, HSE06 single point with band energies (16 atoms, 3×3×3 k-mesh, bands at 2 k-points): 81 s on 16 vCPUs (AMD EPYC).", "Our DFT code, r²SCAN single point with band energies (16 atoms, 54 k-points, bands at 4 k-points): 15 s on 4 vCPUs (AMD EPYC).", "Our DFT code, r²SCAN DFPT Γ-point phonons, permittivity and Born charges with their ground state (16 atoms, 24 k-points, further k-points of its own for the field's response): 32 s on 16 vCPUs (AMD EPYC).", "pydefect, finite-size charge corrections, 10 runs: 2 to 3 s each on 4 vCPUs, summing to 23 s.", "Its runs, timed or not, include those on the perfect crystal, and any on an element, but not those behind its hull of competing phases."]}}